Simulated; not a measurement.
{"formula": "Pu3Ga", "space_group": "Pm-3m", "property": "magnetic ground state among collinear orders", "method": {"name": "r²SCAN", "program": "dft", "known_error": "On compounds of Ce, Yb and the actinides in our tests, it told rightly whether a magnet has a net moment or is an antiferromagnet in 29 of 41, and gave moments to 30 of 43 that have no magnetic order."}, "notes": ["The moments are spins alone, and a site's is that within a sphere whose radius is about 0.4 of its atom's shortest bond.", "The values with spin–orbit coupling rest on a further run, with no atom moved and the spins started along c. All the others leave it out. A small change in an actinide's spin doesn't show that the coupling matters little.", "The polarisation is averaged over about 0.1 eV.", "A partly filled 5f shell has several states in r²SCAN, and a calculation can end in one that is up to 0.1 eV per atom above the lowest, with another gap and another ranking of the magnetic orders. In our tests, r²SCAN's volumes for metals with moments on plutonium ran from 6% too small to 10% too large.", "The moments on plutonium are the spins alone, without the orbital moment, which opposes the spin and is usually as large or larger. The real moments on plutonium, and their order, may be quite different, and in many such metals they vanish. With five 5f electrons plutonium's real moment is about 1 μB at most, and with six it is zero, so a larger spin here doesn't mean a larger real moment.", "The fillings of the 5f orbitals in these states weren't compared, so some of the difference between them may not be a coupling of the spins.", "DFT can miss strong correlation in the 5f bands of plutonium, so the real states at the Fermi level may be quite different.", "r²SCAN can give a metal moments that are too large, or that the real one lacks, and can choose the wrong order."], "caution": "Some of these results are doubtful; see the notes after them.", "structure": {"cell": {"a": 4.613}, "sites": [["Pu", "3c", 0, 0.5, 0.5], ["Ga", "1a", 0, 0, 0]], "relaxed_in": "r²SCAN", "starting_structure": "a measured one from the Crystallography Open Database"}, "values": {"magnetic_order": "ferromagnetic", "kind_of_order_is_decided_in_this_method": true, "net_moment_μB_per_formula_unit": 17.49, "magnetisation_T": 2.08, "site_moments_μB": {"Pu": 5.39, "Ga": -0.24}, "spin_polarisation_at_fermi_level_percent": 23, "with_spin_orbit": {"sizes_of_spin_moments_μB": {"Pu": 5.18, "Ga": 0.23}, "net_spin_moment_μB_per_formula_unit": 16.92}, "without_it_on_the_same_k_points": {"sizes_of_spin_moments_μB": {"Pu": 5.39, "Ga": 0.24}, "net_spin_moment_μB_per_formula_unit": 17.51}, "list_of_orders": [{"order": "parallel spins", "energy_meV_per_magnetic_atom": 0}, {"order": "spins opposed in 1/4 of the Pu–Pu pairs at 3.26 Å and half at 4.62 Å", "energy_meV_per_magnetic_atom": 86}, {"order": "spins opposed in 1/3 of the Pu–Pu pairs at 3.26 Å and 1/3 at 4.62 Å", "energy_meV_per_magnetic_atom": 128}, {"order": "spins opposed in half of the Pu–Pu pairs at 3.26 Å and all at 4.62 Å", "energy_meV_per_magnetic_atom": 197}]}, "ground_state": {"method": "r²SCAN", "program": "dft", "energy_above_hull_meV_per_atom": 0}, "notes_on_the_results": {"notes": ["By their coarse meshes of k-points, the list's energies can be several meV off.", "Its volume ends 7% larger than in the measured structure from which it began, which is beyond the usual error.", "Learned potentials relaxed some other structures of this formula and put them higher, and DFT didn't calculate them, so one may still be lower.", "This is the lowest state found from six collinear starts. The list's distances and energies, per Pu, are from rougher runs with fewer k-points, on the structure relaxed from parallel spins. With the two compared states relaxed and with the full k-points, the best other state of short period (spins opposed in 1/3 of the pairs at 3.26 Å and 1/3 at 4.62 Å) lies 118 meV per Pu higher. An order that turns over less often, as with two layers up and two down, or unevenly, as with one spin in four, lies closer to parallel spins, at +77 meV per Pu with the full k-points, but isn't counted as the best other state. The list leaves out further states, from +283 up.", "Spin–orbit coupling takes the ground state's density of states at the Fermi level from 0.62 to 0.95 per eV per atom. So large a change may come from a sharp peak, and is then unreliable."]}}